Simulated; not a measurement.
{"formula": "HgIn4Te3", "space_group": "Pmn2_1", "property": "surface energy and work function", "of": {"face": "(1 0 0)", "terminations": ["half a plane of In, with 2 Te at 0.18 Å beneath it as cut", "half a plane of In, with HgIn2Te at 2.19 Å beneath it as cut"]}, "method": {"name": "r²SCAN+rVV10 on a slab", "program": "dft", "known_error": "In our r²SCAN tests, work functions were 0.2 eV too low on average and up to 0.7 (37 faces of 16 crystals), and five elements' mean surface energies within 21% of measurement; compounds' are untested."}, "notes": ["The surface stress is rough: in our test on one face of a metal, it went from 0.8 to 1.9 N/m with the mesh and the thickness.", "The cut leaves half of one plane on each side, and a face that ends in a whole plane can have very different values.", "The cut breaks 7.2 In–Te (2.92 to 3.01 Å) and 0.8 Hg–In (2.69 Å) bonds per nm², for the two new faces together.", "The slab's two sides differ, so its energy and stress are their means, and any pair of numbers is in the order of the terminations.", "The slab is bare and stoichiometric. A learned potential (PET-OMat) chose its cut and starting positions, from which r²SCAN+rVV10 relaxed it, with its middle held. A reconstruction may have been missed, and no other thickness was tried.", "The values leave out spin–orbit coupling."], "caution": "Some of these results are doubtful; see the notes after them.", "structure": {"cell": {"a": 9.494, "b": 8.153, "c": 7.705}, "sites": [["Hg", "2a", 0, 0.1673, 0], ["In", "2a", 0, 0.1502, 0.3524], ["In", "2a", 0, 0.8525, 0.8879], ["In", "4b", 0.2309, 0.3263, 0.8864], ["Te", "2a", 0, 0.8119, 0.5053], ["Te", "4b", 0.246, 0.3334, 0.5028]], "relaxed_in": "r²SCAN+rVV10", "starting_structure": "a calculated one from the Alexandria database", "slab": {"atoms": 64, "thickness_A": 19.0, "surface_cell": {"a": 8.15, "b": 15.41, "gamma": 90.0}}}, "values": {"mean_surface_energy_J_per_m2": 0.41, "work_function_eV": [5.01, 4.24], "mean_tensile_surface_stress_averaged_over_directions_N_per_m": 0.2, "outer_atoms_move_out_from_slab_middle_A": [{"In": -1.15}, {"In": -1.64}]}, "ground_state": {"method": "r²SCAN+rVV10", "program": "dft", "energy_above_hull_meV_per_atom": 115, "magnetic_order": "none"}, "notes_on_the_results": {"notes": ["Relaxing forms new In–In bonds of 2.96 Å.", "It moves In atoms by up to 2.1 Å, so the values are of a face that has rearranged, and may no longer end as it was cut.", "Another cut of this face gives 0.43 J/m², as the mean of its two sides.", "Another cut of this face gives 0.37 J/m².", "The remaining notes are on the crystal's structure and ground state.", "The ground state's bands, in r²SCAN+rVV10, touch or overlap only slightly, and that functional can close a real gap."]}, "run_times": {"this_property": ["The learned potential PET-OMat, first guess at the structure, which DFT may not use (16 atoms): 12 s on 4 vCPUs (AMD EPYC).", "The learned potential PET-OMat, screening and relaxations of candidate slabs, 3 runs (at most 112 atoms): from 1.9 min (1 face) to 10 min (13 faces) on 16 vCPUs, summing to 15 min.", "r²SCAN+rVV10 relaxation in a fixed cell, 7 runs (cell with vacuum): from 56 s (32 atoms, 20 k-points, 7 steps) to 14 min (64 atoms, 15 k-points, 18 steps) on 16 vCPUs (AMD EPYC), summing to 28 min.", "r²SCAN+rVV10 single point, 12 runs: from 36 s (16 atoms, 378 k-points) to 6.8 min (64 atoms, 32 k-points, cell with vacuum) on 16 vCPUs, summing to 26 min.", "r²SCAN+rVV10 single point with band energies, 4 runs (bands at 14 k-points, cell with vacuum): from 85 s (32 atoms, 48 k-points) to 6.0 min (64 atoms, 32 k-points) on 16 vCPUs, summing to 12 min.", "Together these used 21 vCPU-hours.", "These runs were for 7 cuts of its faces together."]}}